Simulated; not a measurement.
{"formula": "CsNa3Pa4O12", "space_group": "Im-3", "property": "refractive index and optical absorption", "method": {"name": "r²SCAN by independent particles, moved to HSE06's gap, without excitons, local fields, phonons or spin–orbit coupling", "program": "dft", "known_error": "In our tests on 54 crystals with direct gaps over 1.2 eV, it missed the refractive index measured below the gap by 3% on average, while Abbe numbers were about a quarter too high, and absorption near the edge was often only half the measured."}, "notes": ["If p, d or f levels of Pa form a band edge, spin–orbit coupling mixes them, which can brighten a weak or forbidden transition, though not one that parity forbids. r²SCAN misplaces the f levels of Pa, so the transitions from or to them are unreliable.", "The onsets share the error of HSE06's gap. In our three tests on gaps that end in an empty f level, HSE06 without spin–orbit coupling lay 0 to 1.1 eV above the measured optical gap.", "The remaining notes are on the crystal's structure and ground state.", "Few compounds of Pa have been made, so a missing competing phase is likelier than usual.", "Where empty 5f levels set the gap, that in r²SCAN can be far narrower than a hybrid functional's, and we haven't tested it against measurement.", "With spin–orbit coupling a gap in r²SCAN is usually too narrow, so it needn't be nearer the real one than the gap without."], "caution": "Some of these results are doubtful; see the notes after them.", "structure": {"cell": {"a": 8.497}, "sites": [["Cs", "2a", 0, 0, 0], ["Na", "6b", 0, 0.5, 0.5], ["Pa", "8c", 0.25, 0.25, 0.25], ["O", "24g", 0, 0.2056, 0.2946]], "relaxed_in": "r²SCAN", "starting_structure": "a calculated one from the Alexandria database"}, "values": {"refractive_index_at_long_wavelengths": 1.96, "electronic_permittivity": 3.85, "refractive_index_at_589_nm": 2.0, "abbe_number": 35, "onset_of_direct_absorption_at_1_per_μm_eV": 5.37, "onset_above_band_gap_eV": 0.38, "onset_of_direct_absorption_at_10_per_μm_eV": 5.69, "direct_absorption_at_589_nm_per_μm": 0, "efficiency_of_an_ideal_solar_cell_0.5_μm_thick_by_direct_absorption_percent": 0.0}, "ground_state": {"method": "r²SCAN", "program": "dft", "energy_above_hull_meV_per_atom": 28, "magnetic_order": "none"}, "notes_on_the_results": {"notes": ["Every transition is moved up by 1.54 eV, which makes the least direct gap 5.14 eV, as in HSE06. The band gap in HSE06 is 4.99 eV, and without phonons nothing is absorbed between the two.", "The transition across r²SCAN's least direct gap, at Γ, is forbidden or nearly so: its Kane energy 2|p|²/m is under 0.01 eV. The first transition at that point whose mean Kane energy is 1 eV or more lies 0.96 eV higher.", "Up to 12 eV, the mean ε₂, smoothed by 0.1 eV, has peaks of 5.0 at 6.2 eV, 5.5 at 8.1 eV, 5.0 at 9.1 eV and 4.3 at 10.7 eV.", "Spin–orbit coupling, which is left out, narrows the least direct gap by 0.68 eV, and may move the onsets by as much."]}, "run_times": {"this_property": ["HSE06 single point with band energies (20 atoms, 3×3×3 k-mesh, bands at 3 k-points): 1.8 min on 16 vCPUs (Intel Xeon).", "r²SCAN single point with independent-particle optics (20 atoms, 4×4×4 k-mesh, 192 bands, k·p interpolation between the k-points): 1.7 min on 4 vCPUs (Intel Xeon).", "r²SCAN single point with independent-particle optics (20 atoms, 4×4×4 k-mesh, 1 k-point for the optics, 85 empty bands): 29 s on 4 vCPUs (Intel Xeon).", "Together these used 37 vCPU-minutes."]}}